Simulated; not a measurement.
{"formula": "SrAgSb", "space_group": "P6_3/mmc", "property": "Mössbauer parameters", "of": {"nucleus": "121Sb"}, "method": {"name": "r²SCAN+rVV10", "program": "dft", "known_error": "In our tests its isomer shifts missed 16 measured ones by 0.5 mm/s on average, and its quadrupole couplings missed 83 measured ones of various elements, three of them Sb's, by 10% in the median."}, "notes": ["The parameters are for atoms at rest. Velocities are for the γ ray of 37.13 keV. The coupling is eQVzz, for the ground level's tabulated quadrupole moment Q of −543 mb (Stone, IAEA, INDC(NDS)-0833, 2021).", "The isomer shift is against InSb, from the density at the nucleus by a straight line that is fitted to the measured shifts of 16 sites. In our tests that line put InSb itself at +0.47 mm/s, and not at zero. How well it ranks similar crystals hasn't been tested.", "Spin–orbit coupling is left out, which can move the gradients at and beside Sb. In our tests it moved some heavy elements' by next to nothing, and Bi's in Bi₂Se₃ by over half.", "The remaining notes are on the crystal's structure and ground state.", "With spin–orbit coupling a gap in r²SCAN+rVV10 is usually too narrow, so it needn't be nearer the real one than the gap without."], "caution": "The crystal's structure or ground state is in some doubt; see the notes after the results.", "structure": {"cell": {"a": 4.762, "c": 8.557}, "sites": [["Sr", "2a", 0, 0, 0], ["Ag", "2c", "1/3", "2/3", 0.25], ["Sb", "2d", "1/3", "2/3", 0.75]], "relaxed_in": "r²SCAN+rVV10", "starting_structure": "a calculated one from the Open Quantum Materials Database"}, "values": {"sites": {"Sb": {"isomer_shift_mm_per_s": 1.71, "quadrupole_coupling_mm_per_s": 5.53, "Vzz_1e21_V_per_m2": -12.6, "asymmetry": 0, "Vzz_axis": "along c"}}}, "ground_state": {"method": "r²SCAN+rVV10", "program": "dft", "energy_above_hull_meV_per_atom": 0, "magnetic_order": "none"}, "notes_on_the_results": {"notes": ["By Löwdin's projections, Sb's valence shell holds 1.51 s and 4.10 p electrons, of which the p orbital along the axis of Vzz holds 1.46 electrons, and the two across it 1.32 each on average. These counts move charge from anions to cations, so they compare only between sites with like neighbours, and to about 0.03 electron. In our tests an imbalance of under 0.2 electron followed the gradient poorly. In a few test crystals an s electron was worth about −19 mm/s of shift, and a p electron +1.", "The remaining notes are on the crystal's structure and ground state.", "The crystal's relaxation began in space group Pnma with 12 atoms in the primitive cell, and ended within 0.03 Å of the higher symmetry of space group P6_3/mmc.", "Learned potentials relaxed some other structures of this formula and put them higher, and DFT didn't calculate them, so one may still be lower.", "In r²SCAN+rVV10, a gap as narrow as this crystal's is often half the real one, or less."]}, "run_times": {"this_property": ["r²SCAN+rVV10 single point with electric field gradients (6 atoms, 320 k-points): 10 s on 4 vCPUs (AMD EPYC).", "r²SCAN+rVV10 single point (6 atoms, 320 k-points): 9 s on 4 vCPUs (AMD EPYC).", "Together these used 76 vCPU-seconds."]}}